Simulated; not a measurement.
{"formula": "Sc5Ir6Ga", "space_group": "Immm", "property": "Bader charges", "method": {"name": "r²SCAN, with Bader's analysis of the density", "program": "our DFT code", "known_error": "In our tests on over 100 crystals, our DFT code's and VASP's mean charges of an element differed by 0.01 e in the median, and by about 0.3 e at most, in perchlorates, where our DFT code's match a calculation with all the electrons."}, "notes": ["Sites are numbered by element in the order of the structure's list, and are given only where an element's atoms differ by 0.05 e or more.", "A Bader charge is not an oxidation state: in a salt it's usually smaller, and in an alloy it also counts how the atoms share the space.", "Our own script averages the atoms' charges, and gives any maximum of the density on a bond between two like atoms of a non-metal or metalloid to those atoms.", "Electrons between the atoms, as in an electride, count as an atom's unless the density has a maximum there.", "The values leave out spin–orbit coupling."], "structure": {"cell": {"a": 4.493, "b": 6.356, "c": 13.481}, "sites": [["Sc", "2a", 0, 0, 0], ["Sc", "4i", 0, 0, 0.337], ["Sc", "4j", 0.5, 0, 0.1674], ["Ir", "4h", 0, 0.2477, 0.5], ["Ir", "8l", 0, 0.2519, 0.1652], ["Ga", "2d", 0.5, 0, 0.5]], "relaxed_in": "r²SCAN", "starting_structure": "a calculated one from the Alexandria database"}, "values": {"mean_charges_e": {"Sc": 1.63, "Ir": -1.46, "Ga": 0.62}, "charges_of_unlike_sites_e": {"Ir1": -1.39, "Ir2": -1.5}, "mean_basin_volumes_Å3": {"Sc": 9.2, "Ir": 22.4, "Ga": 11.9}}, "ground_state": {"method": "r²SCAN", "program": "our DFT code", "energy_above_hull_meV_per_atom": 15, "magnetic_order": "none"}, "run_times": {"this_property": ["Our DFT code, r²SCAN single point with Bader charges (12 atoms, 480 k-points): 14 s on 16 vCPUs (AMD EPYC)."]}}